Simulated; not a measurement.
{"formula": "Ti5B2As", "space_group": "I4/mcm", "property": "a calculation that gave no result", "of": {"calculation": "magnetocrystalline anisotropy", "settings": {"functional": "r2SCAN", "self-consistent": false}}, "method": {"name": "magnetocrystalline anisotropy, for the crystal as relaxed in r²SCAN", "program": "dft"}, "notes": ["The remaining notes are on the crystal's structure and ground state.", "r²SCAN can give a metal moments that are too large, or that the real one lacks, and can choose the wrong order."], "caution": "The crystal's structure or ground state is in some doubt; see the notes after the results.", "structure": {"cell": {"a": 6.092, "c": 11.578}, "sites": [["Ti", "4c", 0, 0, 0], ["Ti", "16l", 0.172, 0.672, 0.1336], ["B", "8h", 0.3902, 0.8902, 0], ["As", "4a", 0, 0, 0.25]], "relaxed_in": "r²SCAN", "starting_structure": "a calculated one from the Alexandria database"}, "ground_state": {"method": "r²SCAN", "program": "dft", "energy_above_hull_meV_per_atom": 57, "magnetic_order": "ferromagnetic", "kind_of_order_is_decided_in_this_method": false}, "notes_on_the_results": {"notes": ["The anisotropy is not settled, since the spins' response to spin–orbit coupling could not be solved.", "The remaining notes are on the crystal's structure and ground state.", "The magnetic order is undecided, since the lowest states are too close to rank with confidence."]}, "run_times": {"this_calculation": ["r²SCAN single point with force-theorem magnetic anisotropy, stopped by an error (16 atoms, 6×6×6 k-mesh, spin-polarised): 38 s on 16 vCPUs (Intel Xeon)."]}}